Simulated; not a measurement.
{"material": "amorphous Si₉₂Zr₈ oxide", "nominal_atomic_percent": {"O": 66.67, "Si": 30.67, "Zr": 2.67}, "how_its_cells_were_made": "The learned potential PET-MAD-S 1.6 cooled 6 melts of about 100 atoms (starting temperature 4200 to 4500 K) at 92 to 99 K/ps, with its pressure corrected to DFT's, to 45% of their starting temperature, and then to 300 K in a few ps. VASP, in r²SCAN+rVV10 without spin, then relaxed each glass's atoms and volume at 0 K. Springs kept the hot anions from pairing. So fast a quench leaves more disorder than a real glass has, and the composition may really crystallise or unmix.", "cell": "Number 1 of 6. One cell's values scatter about the glass's.", "atoms_in_the_cell": {"O": 68, "Si": 31, "Zr": 3}, "structure": {"method": "A learned potential's quench, last relaxed in r²SCAN+rVV10 by our DFT code.", "cubic_cell_side_angstrom": 11.327, "positions_angstrom": {"O": [[6.95, 1.11, 6.03], [4.89, 4.77, 0.78], [2.76, 1.01, 5.77], [8.32, 6.44, 4.94], [2.69, 1.76, 10.37], [11.03, 5.05, 11.2], [3.68, 9.32, 11.18], [7.93, 11.32, 11.1], [10.58, 8.89, 3.33], [1.39, 9.37, 1.19], [7.35, 6.89, 7.28], [6.01, 8.78, 0.82], [4.92, 10.86, 6.01], [10.19, 0.36, 1.41], [2.25, 4.97, 6.96], [1.39, 4.58, 9.39], [7.59, 4.13, 8.9], [4.02, 3.44, 5.62], [8.36, 6.54, 9.99], [1.4, 2.34, 1.29], [5.98, 5.98, 9.55], [3.69, 6.52, 10.47], [2.2, 2.57, 7.96], [8.74, 4.67, 6.69], [1.05, 0.37, 8.55], [10.19, 0.31, 10.05], [8.19, 9.13, 4.67], [6.26, 4.93, 5.68], [0.63, 8.08, 10.37], [3.94, 4.38, 8.91], [2.24, 2.69, 3.79], [4.78, 1.49, 4.25], [4.92, 4.32, 3.36], [6.04, 8.84, 9.56], [3.65, 0.46, 8.21], [10.16, 8.65, 0.77], [5.42, 11.08, 10.7], [0.44, 11.15, 3.49], [6.58, 11.03, 3.87], [6.5, 2.17, 10.68], [8.35, 9.92, 2.23], [2.27, 4.97, 0.66], [4.01, 2.48, 1.42], [4.06, 6.73, 7.8], [7.54, 4.54, 0.09], [10.2, 3.92, 8.88], [8.97, 11.02, 7.28], [9.67, 8.78, 8.99], [3.71, 9.66, 2.51], [6.91, 0.56, 8.64], [8.9, 2.28, 0.36], [0.64, 6.88, 1.45], [6.59, 2.96, 1.83], [2.63, 9.87, 6.8], [0.54, 4.47, 2.48], [11.31, 9.86, 5.86], [3.74, 6.86, 1.78], [0.55, 8.9, 7.94], [2.8, 0.21, 1.07], [6.2, 7.61, 3.86], [3.91, 6.03, 5.22], [1.68, 8.94, 4.55], [10.91, 6.37, 8.75], [1.85, 7.39, 6.45], [8.56, 7.42, 2.61], [8.77, 2.19, 7.59], [9.21, 0.31, 3.93], [10.94, 2.22, 3.23]], "Si": [[8.86, 3.73, 8.0], [8.09, 10.48, 3.73], [10.49, 0.7, 2.98], [2.37, 1.24, 8.86], [2.89, 9.96, 1.15], [5.09, 3.6, 1.9], [4.82, 4.7, 4.95], [3.03, 6.33, 6.57], [4.42, 5.92, 9.15], [0.4, 8.24, 0.63], [7.86, 0.88, 7.36], [0.32, 9.72, 4.22], [0.75, 5.31, 1.11], [11.19, 4.99, 9.58], [3.64, 5.79, 0.59], [7.79, 7.65, 4.04], [7.43, 2.96, 0.43], [0.99, 2.93, 2.75], [2.77, 1.74, 0.66], [3.38, 2.17, 4.83], [1.42, 8.95, 6.27], [9.36, 0.72, 0.06], [3.49, 11.2, 6.7], [11.12, 7.94, 9.01], [7.61, 5.7, 6.18], [5.29, 9.47, 10.86], [6.68, 0.62, 10.24], [9.43, 8.71, 2.19], [2.46, 4.09, 8.29], [7.36, 5.26, 10.01], [5.8, 0.5, 5.04]], "Zr": [[4.99, 8.21, 2.41], [7.69, 7.98, 8.86], [10.66, 10.73, 8.31]]}}, "density": {"method": "The volume that VASP's r²SCAN+rVV10 gave after the learned potential's quench.", "known_error": "It was 4% from the measured density (root mean square) in 45 oxide glasses and dense films.", "g_per_cm3": 2.55}, "thermal_conductivity": {"method": "Calculated by the harmonic theory of Allen and Feldman, in r²SCAN+rVV10 without spin, by our plane-wave PAW DFT code. That relaxed the cell's atoms again at its volume, to 0.003 eV/Å, and found its force constants by perturbation theory, at 500 eV and Γ. They were interpolated to 4×4×4 wavevectors, with the long-ranged forces of the Born charges. A mode's diffusivity sums its couplings to the others by the heat flux, and we gave that sum's delta function a Gaussian's standard deviation of 1.5 meV, which is four spacings of the lower half of the modes. The modes have Bose–Einstein statistics, and the structure is frozen at every temperature. Anharmonicity, the long free paths of sound waves, any electrons' heat and a film's interfaces are left out.", "known_error": "It usually reads low, and it failed its check on films. For about 55 bulk oxide glasses at room temperature, it gave a median 0.8 of the measured value, and 0.65 to 1.1 for eight in ten. About a quarter of those were measured as diffusivities, which we multiplied by our own heat capacities. For 19 oxide and nitride films the median was 0.8 too, but that range was 0.5 to 1.6, and it predicted the changes between one laboratory's films no better than assuming none. In–Zn and In–Ga–Zn oxides read 0.45 to 0.75, and no oxide of Hf or Zr could be checked. Other temperatures are nearly unchecked, and the cold values can be much lower still, as Si₃N₄'s was at 100 K.", "at_300_k_w_per_m_k": 0.86, "along_x_y_and_z_at_300_k_w_per_m_k": [0.88, 0.927, 0.775], "by_temperature_w_per_m_k": {"100 K": 0.434, "150 K": 0.599, "200 K": 0.714, "250 K": 0.797, "300 K": 0.86, "400 K": 0.948, "500 K": 1.0, "600 K": 1.04}}, "dielectric_response": {"method": "Perturbation theory in r²SCAN+rVV10 by our DFT code, on a shifted 2×2×2 mesh, with the ions' part from the harmonic modes at Γ. One soft mode can dominate that part in a cell.", "known_error": "These weren't themselves checked against measurements. In 356 oxide cells both constants were a median 2% above those of a method in VASP, whose static constant erred by about 25% against measured oxides. That one was 1.6 to 1.8 times too high for five of nine films with much La or Zr, and only 0.4 to 0.6 of the four highest measured constants, those of Nb₂O₅, SrTa₂O₆, LaLuO₃ and a bismuth borate.", "electronic_dielectric_constant": 2.35, "static_dielectric_constant": 4.71, "mean_born_charges_e": {"O": -1.67, "Si": 3.25, "Zr": 4.13}}, "run_times": ["r²SCAN+rVV10 relaxation, perturbation theory with a field and Allen–Feldman sums in our DFT code (102 atoms): 459 s on 16 vCPUs (AMD EPYC)."]}